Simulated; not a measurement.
{"formula": "PtGeTe", "space_group": "P2_13", "property": "piezoelectric response", "method": {"name": "r²SCAN, from the Berry phases and stresses of strained cells, the Born charges and the vibrations at Γ, at 0 K", "program": "dft", "known_error": "In our tests of r²SCAN on three crystals like wurtzite, d₃₃ was 2 to 20% from the measured one, and a soft crystal's coefficients, or those whose electrons' and atoms' parts largely cancel, can be much further off."}, "notes": ["The coefficients are the independent ones of one domain, in Voigt's notation, with x along a and y in the plane of a and b. e is for a held strain, and d for a free crystal. Both change sign in the inverted crystal.", "The values leave out spin–orbit coupling."], "caution": "The crystal's structure or ground state is in some doubt; see the notes after the results.", "structure": {"cell": {"a": 6.296}, "sites": [["Pt", "4a", 0.0145, 0.0145, 0.0145], ["Ge", "4a", 0.6214, 0.6214, 0.6214], ["Te", "4a", 0.3768, 0.3768, 0.3768]], "relaxed_in": "r²SCAN", "starting_structure": "a calculated one from the Materials Project"}, "values": {"largest_longitudinal_e_C_per_m2": 0.13, "largest_longitudinal_d_pC_per_N": 1.1, "largest_shear_d_pC_per_N": 1.8, "size_of_hydrostatic_d_pC_per_N": 0.0, "largest_longitudinal_g_mV_m_per_N": 3.7, "largest_thickness_coupling_k2_percent": 0.0, "largest_shear_thickness_coupling_k2_percent": 0.1, "largest_clamped_film_e31f_C_per_m2": 0.14, "largest_harvesting_figure_GPa": 0.07, "e_C_per_m2": {"e14": 0.11}, "d_pC_per_N": {"d14": 1.8}, "elastic_constants_GPa": {"C11": 250, "C12": 57.7, "C44": 62.3}}, "ground_state": {"method": "r²SCAN", "program": "dft", "energy_above_hull_meV_per_atom": 29, "magnetic_order": "none"}, "notes_on_the_results": {"notes": ["The longitudinal e is largest in size along [111], at +0.13 C/m². Of that, −0.11 comes from the electrons with the atoms held, and +0.24 from the atoms' shifts, to which the vibration at 141 cm⁻¹ (44% Te, 44% Pt and 12% Ge, by kinetic energy) gives +0.13.", "A plate's most nearly longitudinal thickness vibration has a coupling k² of under 0.1%, however the plate is cut. A shear thickness vibration's k² is up to 0.1%, with the normal along (x, y, z) = (0.71, 0.00, 0.71). Its motion is along (x, y, z) = (0.00, 1.00, 0.00), with an e of 0.11 C/m² in size and a stiffness at zero field of 62.3 GPa. The static permittivity along that normal is 32.8.", "In a film that its substrate holds in the plane, the transverse coefficient e₃₁,f, which is the charge on its faces for a stretch in the plane, is up to 0.14 C/m² in size, with the film's normal along (x, y, z) = (0.40, 0.40, 0.83). With that normal, e₃₁,f is −0.14 C/m² for a stretch along (x, y, z) = (0.71, −0.71, 0.00), against −0.03 for one across that. Of the −0.14, +0.12 comes from the electrons with the atoms held, and −0.26 from the atoms' shifts, to which the vibration at 141 cm⁻¹ (44% Te, 44% Pt and 12% Ge, by kinetic energy) gives −0.14. The harvesting figure e₃₁,f²/ε is up to 0.07 GPa, with the normal along (x, y, z) = (0.40, 0.40, 0.83), where the film's relative permittivity is 32.8.", "In size, the largest longitudinal d is 1.1 pC/N, along [111]. The largest voltage coefficient g of a plate with electrodes on its faces, which is d over the free crystal's permittivity, both along its normal, is 3.7 mV m/N, along [111]. The largest shear coefficient of any cut is 1.8 pC/N in size, with the field along [001], and the shear in the plane normal to the field. The crystal isn't polar, so an equal pressure on all sides gives no polarisation.", "The remaining notes are on the crystal's structure and ground state.", "The crystal lies 29 meV per atom above another structure of this formula, one built by analogy with a form of PtSiTe, in space group Pbca.", "Without spin–orbit coupling, a narrow gap in r²SCAN of a compound of Sb, Te, Hg or Tl can be too wide as well as too narrow."]}, "run_times": {"this_property": ["r²SCAN DFPT Γ-point phonons, permittivity and Born charges with their ground state (12 atoms, 250 k-points, further k-points of its own for the field's response): 4.4 min on 4 vCPUs (AMD EPYC 9R45).", "r²SCAN single point with Berry-phase polarisation, 2 runs (12 atoms, 7×7×7 k-mesh): 17 to 45 s each on 4 vCPUs (Intel Xeon 6975P-C).", "r²SCAN single point with Berry-phase polarisation (12 atoms, 7×7×7 k-mesh): 19 s on 16 vCPUs (AMD EPYC).", "Together these used 27 vCPU-minutes."]}}